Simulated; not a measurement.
{"formula": "LaSi2", "space_group": "C2/m", "property": "relaxed structure and formation energy", "method": {"name": "r²SCAN", "program": "dft", "known_error": "On alloys and other crystals with few anions or none in our tests, it missed measured formation enthalpies by 0.05 eV per atom and volumes by 1.5% on average. Its competing phases and elements may have used any of our builds. Put on one zero, their energies agreed within 0.13 meV per atom in nine of ten, but about one magnetic run in fifty ended in another state."}, "notes": ["A learned potential took the relaxation's first steps, and DFT finished it. No distortion of lower symmetry was looked for, except any that an order of spins or orbitals brings, so the crystal may be unstable against one.", "The hull is built from a list of measured and predicted phases of these elements, in the same method. Most of those were relaxed by a learned potential and then loosely by DFT, which in a few left the potential's cell as it was.", "The states at the Fermi level are averaged over about 0.1 eV.", "A label such as Si1 counts that element's sites, in the structure's order.", "The formation energy is relative to double hcp La and diamond Si."], "values": {"formation_energy_eV_per_atom": -0.614, "energy_above_hull_meV_per_atom": 91, "cohesive_energy_eV_per_atom": 5.04, "band_gap_eV": 0.0, "states_at_fermi_level_per_eV_per_atom": 0.23, "unenhanced_sommerfeld_coefficient_mJ_per_K2_per_mol_of_atoms": 0.54, "density_g_per_cm3": 4.78, "volume_Å3_per_atom": 22.6, "magnetic_order": "none", "dimensions_of_bonding": 3, "is_polar": false, "nearest_neighbours_Å": {"Si–Si": 2.4, "La–Si": 3.12}, "neighbours": {"La": "10 Si at 3.12 to 3.44 Å and 6 La (2 at 3.95, 2 at 3.99 and 2 at 4.09 Å)", "Si1": "3 Si (2 at 2.40 and 1 at 2.47 Å) and 5 La at 3.12 to 3.44 Å", "Si2": "3 Si (2 at 2.40 and 1 at 2.43 Å) and 5 La (2 at 3.13, 1 at 3.17 and 2 at 3.18 Å)"}, "lowest_mixture_of_other_formulas": [{"formula": "La6Si11", "space_group": "P2_1/c", "share_of_atoms": 0.944, "formation_energy_eV_per_atom": -0.733, "structure_is_by_analogy": true}, {"formula": "Si", "share_of_atoms": 0.056}], "energy_above_that_mixture_meV_per_atom": 78}, "measured": ["Measured on LaSi2 (ThSi2 type, I41/amd): Sommerfeld coefficient 2 mJ/(K²·mol of atoms) (polycrystal).", "Measured on LaSi2 (C_c): band gap 0 eV (a metal, no gap).", "Measured on LaSi2 (I41/amd): band gap 0 eV (a metal, no gap).", "Measured on LaSi2 (tetragonal, ThSi2 type, I41/amd): density 5 g/cm³.", "Measured on LaSi2 (tetragonal, I41/amd): density 5.14 g/cm³ (theoretical density).", "Measured on LaSi2 (I41/amd): formation enthalpy -183 kJ/mol (298 K).", "Measured on LaSi2 (I41/amd): formation enthalpy -44.4 kcal/mol (298 K)."], "structure": {"cell": {"a": 11.22, "b": 3.946, "c": 6.273, "beta": 102.4}, "sites": [["La", "4i", 0.1762, 0, 0.2166], ["Si", "4i", 0.0888, 0, 0.6556], ["Si", "4i", 0.4486, 0, 0.1515]], "relaxed_in": "r²SCAN", "before_relaxation": {"source": "a calculated one from the Alexandria database", "space_group": "C2/m", "cell": {"a": 11.176, "b": 3.973, "c": 6.224, "beta": 103.01}, "sites": [["La", "4i", 0.1768, 0, 0.2156], ["Si", "4i", 0.0909, 0, 0.6563], ["Si", "4i", 0.45, 0, 0.154]]}}, "notes_on_the_results": {"notes": ["The crystal lies 91 meV per atom above another structure of this formula, one from the Materials Project in space group I4_1/amd. That structure has a formation energy of −0.705 eV per atom and 21.9 Å³ per atom, and is listed with 6 atoms in its primitive cell. On its own mesh of k-points, that structure's gap is zero in r²SCAN. The Materials Project or the COD lists a sample in that space group.", "No lower state came from starting with parallel spins.", "It has no gap, as the valence and conduction bands overlap, by at least 0.57 eV."]}, "run_times": {"relaxation_and_ground_state": ["The learned potential PET-MAD, first guess at the structure, which DFT may not use (6 atoms): 15 s on 4 vCPUs (AMD EPYC).", "r²SCAN single point, 5 runs (6 atoms): from 9 s (240 k-points, light settings) to 22 s (240 k-points, spin-polarised, light settings) on 4 vCPUs (Intel Xeon), summing to 83 s.", "r²SCAN relaxation (6 atoms, 288 k-points, 6 steps): 9 s on 16 vCPUs (Intel Xeon).", "r²SCAN single point with band energies, 2 runs (6 atoms, 360 k-points): 10 s (bands at 477 k-points) and 21 s (bands at 1,682 k-points) on 16 vCPUs (Intel Xeon).", "r²SCAN single point with band energies, 2 runs (6 atoms, 360 k-points): 11 s (bands at 22 k-points) and 15 s (bands at 27 k-points) on 4 vCPUs (Intel Xeon).", "Together these used 19 vCPU-minutes."]}}